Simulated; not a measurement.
{"formula": "Li4MoBr6F", "space_group": "F-43m", "property": "magnetic ground state among collinear orders", "method": {"name": "r²SCAN+U+rVV10 (U = 2.7 eV on Mo)", "program": "dft", "known_error": "On oxides and halides with a U in our tests, it told rightly whether a magnet has a net moment or is an antiferromagnet in 158 of 184, missed measured ordered moments by 0.3 μB on average, and gave an order to 10 of 11 that really have none. Its competing phases and elements may have used any of our builds. Put on one zero, their energies agreed within 0.13 meV per atom in nine of ten, but about one magnetic run in fifty ended in another state."}, "notes": ["The moments are spins alone, and a site's is that within a sphere whose radius is about 0.4 of its atom's shortest bond. That holds only a third to three quarters of a 4d or 5d ion's spin."], "caution": "Some of these results are doubtful; see the notes after them.", "values": {"magnetic_order": "antiferromagnetic", "kind_of_order_is_decided_in_this_method": true, "net_moment_μB_per_formula_unit": 0.0, "site_moments_μB": {"Mo": [2.31, -2.31]}, "list_of_orders": [{"order": "the ground state's order (spins opposed in 2/3 of the Mo–Mo pairs at 7.59 Å)", "energy_meV_per_magnetic_atom": -3.1}, {"order": "spins opposed in half of the Mo–Mo pairs at 7.59 Å", "energy_meV_per_magnetic_atom": -2.4}, {"order": "parallel spins", "energy_meV_per_magnetic_atom": 0}, {"order": "no moments", "energy_meV_per_magnetic_atom": 3402}]}, "structure": {"cell": {"a": 10.737}, "sites": [["Li", "16e", 0.3516, 0.3516, 0.3516], ["Mo", "4a", 0, 0, 0], ["Br", "24f", 0.2436, 0, 0], ["F", "4c", 0.25, 0.25, 0.25]], "relaxed_in": "r²SCAN+U+rVV10 (U = 2.7 eV on Mo)", "starting_structure": "a calculated one, made by putting other elements into a structure from the Materials Project or the Crystallography Open Database and relaxing it with the learned potential PET-OMat"}, "ground_state": {"method": "r²SCAN+U+rVV10", "program": "dft", "energy_above_hull_meV_per_atom": 73}, "notes_on_the_results": {"notes": ["By their coarse meshes of k-points, the list's energies can be several meV off.", "Spins are opposed in 2/3 of the Mo–Mo pairs at 7.59 Å and in none at 10.74 Å. The spins form alternating (100) layers, 5.4 Å apart. With its spins parallel, the net moment is 3.00 μB per formula unit, which counts the spin outside the spheres too.", "This is the lowest state found from four collinear starts. The list's distances and energies, per Mo, are from rougher runs with fewer k-points, on the structure relaxed from parallel spins. With the full k-points, and relaxed only where that promised a gain, this state lies 3.1 meV per Mo below parallel spins. Relaxing this order promised next to no gain, so its structure is the one to which the parallel start relaxed. In the list, the state at +3402 is a metal.", "The gap in r²SCAN+U+rVV10 may be too narrow, but a U on Mo or W can also open a gap in a crystal that is really a metal."]}}